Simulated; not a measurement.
{"formula": "Y5Si1.5Ga1.5", "space_group": "P6_3/mcm", "property": "random alloy", "of": {"alloy": "Y5(Si1-xGax)3", "x": 0.5}, "method": {"name": "r²SCAN on a special quasirandom cell of 64 atoms, at 0 K and without the entropy of mixing", "program": "The DFT code, and icet 4.0 for the arrangement", "known_error": "We have no test on such alloys, and in our tests on eight alloys of two metals, the mixing energy missed the measured or fitted one by 17 meV per atom on average, and by 48 in Cu–Au."}, "notes": ["The formation energy is relative to hcp Y (ferromagnetic in r²SCAN, unlike the real metal; the moments lower that metal by about 40 meV per Y atom), α-Ga and diamond Si."], "structure": {"cell": {"a": 8.493, "c": 6.556}, "sites": [["Y", "4d", "1/3", "2/3", 0], ["Y", "6g", 0.2437, 0, 0.25], [{"Si": 0.5, "Ga": 0.5}, "6g", 0.6014, 0, 0.25]], "relaxed_in": "r²SCAN", "starting_structure": "one between the relaxed Y5Si3 and Y5Ga3, both begun in the structure of Y5Si3, which is a calculated one from the Materials Project"}, "values": {"mixing_energy_meV_per_atom": -8.4, "interaction_parameter_eV_per_shared_site": -0.089, "formation_energy_eV_per_atom": -0.692, "net_spin_moment_μB_per_atom": 0.01, "density_g_per_cm3": 4.79, "volume_Å3_per_atom": 25.6, "volume_above_vegards_law_percent": -0.1}, "ground_state": {"method": "r²SCAN", "program": "dft", "energy_above_hull_meV_per_atom": 7}, "notes_on_the_results": {"notes": ["By a learned potential, Y5Ga3 would distort in this structure and gain 19 meV per atom. Its energy and volume leave that out, while the alloy's cell was free to distort, so the mixing energy may be too low, and the departure from Vegard's law may be the distortion's.", "Among measured and predicted phases the hull is of Y12Ga7Si (I4/mcm), Y5Si3 (P6_3/mcm) and Y, and lies 15 meV per atom below the end members in this structure, from which the mixing energy is taken.", "The mixing energy takes the end members on the cell's own k-points, and would be −8.4 meV per atom with them on their usual meshes. In our tests on small cells of metals, the k-points left errors of up to 4 meV per atom in the mixing energy.", "The cell's spins were started in the ferromagnetic order that was found for Y5Ga3. No other start was tried, so a lower state may exist, and a real alloy's spins may be disordered. The mixing energy is taken from each end member's own lowest state, which for Y5Si3 has no moments.", "The structure is the supercell's average, in Y5Si3's symmetry, and the atoms lie up to 0.37 Å from its sites. A learned potential took the relaxation's first steps, and DFT finished it."]}, "run_times": {"this_property": ["r²SCAN single point, 11 runs: from 14 s (16 atoms, 288 k-points) to 2.8 min (32 atoms, 75 k-points, spin-polarised, light settings) on 4 vCPUs, summing to 9.2 min.", "r²SCAN relaxation (16 atoms, 150 k-points, 4 steps): 59 s on 4 vCPUs (AMD EPYC 7R43).", "r²SCAN single point with band energies (16 atoms, 150 k-points, bands at 78 k-points): 3 s on one H100 GPU.", "The learned potential PET-MAD, first guess at the structure, which DFT may not use (16 atoms): 13 s on 4 vCPUs (Intel Xeon).", "r²SCAN single point, 5 runs (16 atoms): from 11 s (96 k-points, light settings) to 38 s (96 k-points, spin-polarised, light settings) on 4 vCPUs (AMD EPYC), summing to 2.3 min.", "r²SCAN single point, 9 runs: from 18 s (16 atoms, 96 k-points, spin-polarised, light settings) to 25 min (64 atoms, 72 k-points, spin-polarised) on 16 vCPUs (AMD EPYC), summing to 31 min.", "r²SCAN relaxation, 3 runs (5 steps): from 21 s (16 atoms, 288 k-points) to 16 min (64 atoms, 32 k-points, spin-polarised) on 16 vCPUs (AMD EPYC), summing to 17 min.", "r²SCAN single point with band energies (16 atoms, 288 k-points, bands at 68 k-points, spin-polarised): 42 s on 16 vCPUs (AMD EPYC).", "The learned potential PET-OMat, relaxations of the shaken end members, with the choice of their supercell (64 atoms): 33 s on 4 vCPUs (Intel Xeon).", "icet and the learned potential PET-OMat, search for a special quasirandom structure, and its relaxation to start DFT from (64 atoms): 45 s on 4 vCPUs (Intel Xeon).", "r²SCAN relaxation, unconverged (64 atoms, 32 k-points, spin-polarised, 6 steps): 30 min on 16 vCPUs (AMD EPYC).", "Together these used 22 vCPU-hours and 3 s of an H100.", "Its runs, timed or not, include those on its pure end members."]}}